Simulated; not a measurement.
{"formula": "Rb2SeBr6", "space_group": "Fm-3m", "property": "relaxed structure and formation energy", "method": {"name": "r²SCAN+rVV10", "program": "dft"}, "notes": ["A learned potential took the relaxation's first steps, and DFT finished it. No distortion of lower symmetry was looked for, except any that an order of spins or orbitals brings, so the crystal may be unstable against one.", "The hull is built from a list of measured and predicted phases of these elements, in the same method. Most of those were relaxed by a learned potential and then loosely by DFT, which in a few left the potential's cell as it was.", "The formation energy is relative to bcc Rb, trigonal Se and solid Br₂.", "The gap of a halide in r²SCAN+rVV10 is typically 25 to 35% too narrow, by our tests."], "values": {"formation_energy_eV_per_atom": -1.057, "energy_above_hull_meV_per_atom": 0, "cohesive_energy_eV_per_atom": 2.53, "band_gap_eV": 1.83, "gap_is_direct": false, "least_direct_gap_eV": 2.21, "density_g_per_cm3": 4.23, "volume_Å3_per_atom": 31.84, "magnetic_order": "none", "dimensions_of_bonding": 3, "is_polar": false, "nearest_neighbours_Å": {"Se–Br": 2.58, "Rb–Br": 3.7}, "neighbours": {"Rb": "12 Br at 3.70 Å [RbBr₁₂ cuboctahedron]", "Se": "6 Br at 2.58 Å [SeBr₆ octahedron]", "Br": "1 Se at 2.58 Å and 4 Rb at 3.70 Å"}, "lowest_mixture_of_other_formulas": [{"formula": "Rb2SeBr4", "space_group": "I4/mmm", "share_of_atoms": 0.518, "formation_energy_eV_per_atom": -1.207, "structure_is_from": "Alexandria"}, {"formula": "RbBr3", "space_group": "Pnma", "share_of_atoms": 0.296, "formation_energy_eV_per_atom": -1.063, "structure_is_by_analogy": true}, {"formula": "SeBr4", "space_group": "C2/c", "share_of_atoms": 0.185, "formation_energy_eV_per_atom": -0.154, "structure_is_by_analogy": true}], "energy_above_that_mixture_meV_per_atom": -87}, "structure": {"cell": {"a": 10.466}, "sites": [["Rb", "8c", 0.25, 0.25, 0.25], ["Se", "4a", 0, 0, 0], ["Br", "24e", 0.2464, 0, 0]], "relaxed_in": "r²SCAN+rVV10", "before_relaxation": {"source": "a calculated one from the Alexandria database", "space_group": "Fm-3m", "cell": {"a": 10.833}, "sites": [["Rb", "8c", 0.25, 0.25, 0.25], ["Se", "4a", 0, 0, 0], ["Br", "24e", 0.2407, 0, 0]]}}, "notes_on_the_results": {"notes": ["Another structure of this formula, one built by analogy with a form of Rb₂TeBr₆, in space group I4/m, is level with the crystal, and has nearly the same volume.", "The relaxed crystal is itself among the listed phases, one built by analogy with a form of Rb₂TeBr₆.", "No moments survive from a start with parallel spins.", "The band gap is indirect, from Γ to L. The least direct gap lies at L."], "on_the_method": {"known_error": "On compounds with a large volume per atom in our tests, it missed measured formation enthalpies by 0.06 eV per atom and volumes by 1.7% on average. Its competing phases and elements may have used any of our builds. Put on one zero, their energies agreed within 0.13 meV per atom in nine of ten, but about one magnetic run in fifty ended in another state."}}, "run_times": {"relaxation_and_ground_state": ["The learned potential PET-MAD, first guess at the structure, which DFT may not use (9 atoms): 11 s on 4 vCPUs (AMD EPYC).", "r²SCAN+rVV10 single point, 2 runs (9 atoms): 10 s (5×5×5 k-mesh) and 11 s (3×3×3 k-mesh, spin-polarised) on 4 vCPUs (Intel Xeon).", "r²SCAN+rVV10 relaxation (9 atoms, 3×3×3 k-mesh, 5 steps): 17 s on 4 vCPUs (Intel Xeon).", "r²SCAN+rVV10 single point with band energies, 2 runs (9 atoms, 3×3×3 k-mesh): 8 s (bands at 5 k-points) and 14 s (bands at 21 k-points) on 4 vCPUs (Intel Xeon).", "Together these used 4.7 vCPU-minutes."]}}